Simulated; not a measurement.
{"series": "A free film of monoclinic (P2₁/c) HfO2 with (011) faces, 8 layers of cations thick, at its crystal's own lattice, with n × (O added as a peroxide) on each face of the cell", "what_changes": "the number n", "about": "These values are gathered from the members' own records, and the series may have further members that aren't given here. A pair of members is compared in the methods that have both. The methods disagree on it if two put it in opposite orders, each by more than any stated margin, and it's otherwise too close to tell if one is within that margin. Signs are counted likewise. A percentage is null where the mean size is within the margin. Agreement between methods doesn't show that they're right.", "quantities": [{"quantity": "the mean surface energy of its two faces, against free O2 at 0 K, in J/m²", "methods_and_checks": ["Single points, in VASP unless another code is named, on r²SCAN+rVV10 structures that the learned potential PET-MAD searched, at 0 K with static nuclei. One-shot HSE06 is HSE06's energy and levels on r²SCAN+rVV10's orbitals, without self-consistency. It hasn't been checked against measurements. A search with twice the effort, from another seed, found a lower form, by over 0.02 J/m², in 3 of 34 films with an ending or moved ions that keep their phase. The largest gain was 0.09 J/m², or 8% of their mean surface energy. The records give the forms so found, but a film with no such start may have missed as much."], "members": [{"member": "n = 1", "r²SCAN+rVV10": 2.004, "r²SCAN": 1.806, "PBEsol": 1.637, "LDA": 1.74, "one-shot HSE06": 1.715, "HSE06": 1.708}, {"member": "n = 3", "note": "It lies on another cut of the crystal than the one that breaks the fewest bonds, on which it ended higher or left its phase. Like films may lie on either cut, and a difference between them can be mainly due to that. The bare film that its change counts from lies on another cut of the crystal, so that change includes rearranging the film from one cut to the other.", "r²SCAN+rVV10": 2.569, "r²SCAN": 2.486, "PBEsol": 2.172, "LDA": 2.003, "one-shot HSE06": 2.577}], "agreement": {"margin": 0.02, "all methods": {"on_each_member's_sign": {"agree": 2, "disagree": 0}, "on_each_pair's_order": {"agree": 1, "disagree": 0}}, "r²SCAN against r²SCAN+rVV10": {"on_each_member's_sign": {"agree": 2, "disagree": 0}, "on_each_pair's_order": {"agree": 1, "disagree": 0}, "mean_difference": -0.14, "mean_absolute_difference_as_percent_of_the_mean_size": 6.1, "mean_absolute_difference_in_changes_between_members_as_percent_of_their_mean_size": 20.4}, "PBEsol against r²SCAN+rVV10": {"on_each_member's_sign": {"agree": 2, "disagree": 0}, "on_each_pair's_order": {"agree": 1, "disagree": 0}, "mean_difference": -0.382, "mean_absolute_difference_as_percent_of_the_mean_size": 16.7, "mean_absolute_difference_in_changes_between_members_as_percent_of_their_mean_size": 5.3}, "LDA against r²SCAN+rVV10": {"on_each_member's_sign": {"agree": 2, "disagree": 0}, "on_each_pair's_order": {"agree": 1, "disagree": 0}, "mean_difference": -0.415, "mean_absolute_difference_as_percent_of_the_mean_size": 18.2, "mean_absolute_difference_in_changes_between_members_as_percent_of_their_mean_size": 53.5}, "one-shot HSE06 against r²SCAN+rVV10": {"on_each_member's_sign": {"agree": 2, "disagree": 0}, "on_each_pair's_order": {"agree": 1, "disagree": 0}, "mean_difference": -0.14, "mean_absolute_difference_as_percent_of_the_mean_size": 6.5, "mean_absolute_difference_in_changes_between_members_as_percent_of_their_mean_size": 52.6}}}, {"quantity": "the film's energy over the compound's usual crystal, against free O2 at 0 K, in meV per cation", "methods_and_checks": ["Single points, in VASP unless another code is named, on r²SCAN+rVV10 structures that the learned potential PET-MAD searched, at 0 K with static nuclei. One-shot HSE06 is HSE06's energy and levels on r²SCAN+rVV10's orbitals, without self-consistency. It hasn't been checked against measurements. A search with twice the effort, from another seed, found a lower form, by over 0.02 J/m², in 3 of 34 films with an ending or moved ions that keep their phase. The largest gain was 0.09 J/m², or 8% of their mean surface energy. The records give the forms so found, but a film with no such start may have missed as much."], "members": [{"member": "n = 1", "r²SCAN+rVV10": 582.7, "r²SCAN": 525.1, "PBEsol": 476.1, "LDA": 505.9, "one-shot HSE06": 498.8, "HSE06": 496.6}, {"member": "n = 3", "note": "It lies on another cut of the crystal than the one that breaks the fewest bonds, on which it ended higher or left its phase. Like films may lie on either cut, and a difference between them can be mainly due to that. The bare film that its change counts from lies on another cut of the crystal, so that change includes rearranging the film from one cut to the other.", "r²SCAN+rVV10": 747.1, "r²SCAN": 723.0, "PBEsol": 631.7, "LDA": 582.6, "one-shot HSE06": 749.5}], "agreement": {"margin": 3.0, "all methods": {"on_each_member's_sign": {"agree": 2, "disagree": 0}, "on_each_pair's_order": {"agree": 1, "disagree": 0}}, "r²SCAN against r²SCAN+rVV10": {"on_each_member's_sign": {"agree": 2, "disagree": 0}, "on_each_pair's_order": {"agree": 1, "disagree": 0}, "mean_difference": -40.9, "mean_absolute_difference_as_percent_of_the_mean_size": 6.1, "mean_absolute_difference_in_changes_between_members_as_percent_of_their_mean_size": 20.4}, "PBEsol against r²SCAN+rVV10": {"on_each_member's_sign": {"agree": 2, "disagree": 0}, "on_each_pair's_order": {"agree": 1, "disagree": 0}, "mean_difference": -111.0, "mean_absolute_difference_as_percent_of_the_mean_size": 16.7, "mean_absolute_difference_in_changes_between_members_as_percent_of_their_mean_size": 5.4}, "LDA against r²SCAN+rVV10": {"on_each_member's_sign": {"agree": 2, "disagree": 0}, "on_each_pair's_order": {"agree": 1, "disagree": 0}, "mean_difference": -121.0, "mean_absolute_difference_as_percent_of_the_mean_size": 18.1, "mean_absolute_difference_in_changes_between_members_as_percent_of_their_mean_size": 53.3}, "one-shot HSE06 against r²SCAN+rVV10": {"on_each_member's_sign": {"agree": 2, "disagree": 0}, "on_each_pair's_order": {"agree": 1, "disagree": 0}, "mean_difference": -40.8, "mean_absolute_difference_as_percent_of_the_mean_size": 6.5, "mean_absolute_difference_in_changes_between_members_as_percent_of_their_mean_size": 52.5}}}, {"quantity": "the film's gap, in eV", "methods_and_checks": ["Single points, in VASP unless another code is named, on r²SCAN+rVV10 structures that the learned potential PET-MAD searched, at 0 K with static nuclei. One-shot HSE06 is HSE06's energy and levels on r²SCAN+rVV10's orbitals, without self-consistency. The crystals' ionisation energies in HSE06, one-shot or self-consistent, against 9 from photoemission on oxides and GaN: 7% off on average (our mark is 10%), and 3 are too large in size; the changes between them are 71% off (mark 50%), and 24 of 27 go the right way. This missed our marks. A search with twice the effort, from another seed, found a lower form, by over 0.02 J/m², in 3 of 34 films with an ending or moved ions that keep their phase. The largest gain was 0.09 J/m², or 8% of their mean surface energy. The records give the forms so found, but a film with no such start may have missed as much. One-shot gaps are wider than self-consistent ones by 10% in TiO2, 32% in CeO2, and within 5% of them in our other compounds that had both."], "members": [{"member": "n = 1", "r²SCAN+rVV10": 4.18, "one-shot HSE06": 5.49, "HSE06": 5.39}, {"member": "n = 3", "note": "It lies on another cut of the crystal than the one that breaks the fewest bonds, on which it ended higher or left its phase. Like films may lie on either cut, and a difference between them can be mainly due to that. The bare film that its change counts from lies on another cut of the crystal, so that change includes rearranging the film from one cut to the other.", "r²SCAN+rVV10": 3.54, "one-shot HSE06": 5.06}], "agreement": {"margin": 0.05, "all methods": {"on_each_member's_sign": {"agree": 2, "disagree": 0}, "on_each_pair's_order": {"agree": 1, "disagree": 0}}, "one-shot HSE06 against r²SCAN+rVV10": {"on_each_member's_sign": {"agree": 2, "disagree": 0}, "on_each_pair's_order": {"agree": 1, "disagree": 0}, "mean_difference": 1.42, "mean_absolute_difference_as_percent_of_the_mean_size": 36.7, "mean_absolute_difference_in_changes_between_members_as_percent_of_their_mean_size": 32.8}}}, {"quantity": "the crystal's ionisation energy through the film's faces, as their mean, in eV", "methods_and_checks": ["Single points, in VASP unless another code is named, on r²SCAN+rVV10 structures that the learned potential PET-MAD searched, at 0 K with static nuclei. One-shot HSE06 is HSE06's energy and levels on r²SCAN+rVV10's orbitals, without self-consistency. The crystals' ionisation energies in HSE06, one-shot or self-consistent, against 9 from photoemission on oxides and GaN: 7% off on average (our mark is 10%), and 3 are too large in size; the changes between them are 71% off (mark 50%), and 24 of 27 go the right way. This missed our marks. A search with twice the effort, from another seed, found a lower form, by over 0.02 J/m², in 3 of 34 films with an ending or moved ions that keep their phase. The largest gain was 0.09 J/m², or 8% of their mean surface energy. The records give the forms so found, but a film with no such start may have missed as much. One-shot gaps are wider than self-consistent ones by 10% in TiO2, 32% in CeO2, and within 5% of them in our other compounds that had both."], "members": [{"member": "n = 1", "r²SCAN+rVV10": 7.69, "one-shot HSE06": 8.42, "HSE06": 8.43}, {"member": "n = 3", "note": "It lies on another cut of the crystal than the one that breaks the fewest bonds, on which it ended higher or left its phase. Like films may lie on either cut, and a difference between them can be mainly due to that. The bare film that its change counts from lies on another cut of the crystal, so that change includes rearranging the film from one cut to the other.", "r²SCAN+rVV10": 6.92, "one-shot HSE06": 7.65}], "agreement": {"margin": 0.05, "all methods": {"on_each_member's_sign": {"agree": 2, "disagree": 0}, "on_each_pair's_order": {"agree": 1, "disagree": 0}}, "one-shot HSE06 against r²SCAN+rVV10": {"on_each_member's_sign": {"agree": 2, "disagree": 0}, "on_each_pair's_order": {"agree": 1, "disagree": 0}, "mean_difference": 0.73, "mean_absolute_difference_as_percent_of_the_mean_size": 10.0, "mean_absolute_difference_in_changes_between_members_as_percent_of_their_mean_size": 0.0}}}, {"quantity": "the energy of the change from the bare film, against free O2 at 0 K, in eV for each (O added as a peroxide)", "methods_and_checks": ["Single points, in VASP unless another code is named, on r²SCAN+rVV10 structures that the learned potential PET-MAD searched, at 0 K with static nuclei. One-shot HSE06 is HSE06's energy and levels on r²SCAN+rVV10's orbitals, without self-consistency. It hasn't been checked against measurements. A search with twice the effort, from another seed, found a lower form, by over 0.02 J/m², in 3 of 34 films with an ending or moved ions that keep their phase. The largest gain was 0.09 J/m², or 8% of their mean surface energy. The records give the forms so found, but a film with no such start may have missed as much."], "members": [{"member": "n = 1", "r²SCAN+rVV10": 0.046, "r²SCAN": 0.125, "PBEsol": 0.006, "LDA": -0.215, "one-shot HSE06": 0.235, "HSE06": 0.228}, {"member": "n = 3", "note": "It lies on another cut of the crystal than the one that breaks the fewest bonds, on which it ended higher or left its phase. Like films may lie on either cut, and a difference between them can be mainly due to that. The bare film that its change counts from lies on another cut of the crystal, so that change includes rearranging the film from one cut to the other.", "r²SCAN+rVV10": 0.454, "r²SCAN": 0.569, "PBEsol": 0.417, "LDA": 0.133, "one-shot HSE06": 0.747}], "agreement": {"margin": 0.03, "all methods": {"on_each_member's_sign": {"agree": 1, "disagree": 1}, "on_each_pair's_order": {"agree": 1, "disagree": 0}}, "r²SCAN against r²SCAN+rVV10": {"on_each_member's_sign": {"agree": 2, "disagree": 0}, "on_each_pair's_order": {"agree": 1, "disagree": 0}, "mean_difference": 0.097, "mean_absolute_difference_as_percent_of_the_mean_size": 38.8, "mean_absolute_difference_in_changes_between_members_as_percent_of_their_mean_size": 8.8}, "PBEsol against r²SCAN+rVV10": {"on_each_member's_sign": {"agree": 1, "disagree": 0, "too_close_to_tell": 1}, "on_each_pair's_order": {"agree": 1, "disagree": 0}, "mean_difference": -0.0385, "mean_absolute_difference_as_percent_of_the_mean_size": 15.4, "mean_absolute_difference_in_changes_between_members_as_percent_of_their_mean_size": 0.7}, "LDA against r²SCAN+rVV10": {"on_each_member's_sign": {"agree": 1, "disagree": 1}, "on_each_pair's_order": {"agree": 1, "disagree": 0}, "mean_difference": -0.291, "mean_absolute_difference_as_percent_of_the_mean_size": 116.4, "mean_absolute_difference_in_changes_between_members_as_percent_of_their_mean_size": 14.7}, "one-shot HSE06 against r²SCAN+rVV10": {"on_each_member's_sign": {"agree": 2, "disagree": 0}, "on_each_pair's_order": {"agree": 1, "disagree": 0}, "mean_difference": 0.241, "mean_absolute_difference_as_percent_of_the_mean_size": 96.4, "mean_absolute_difference_in_changes_between_members_as_percent_of_their_mean_size": 25.5}}}, {"quantity": "the mean surface stress, in N/m", "methods_and_checks": ["Single points, in VASP unless another code is named, on r²SCAN+rVV10 structures that the learned potential PET-MAD searched, at 0 K with static nuclei. One-shot HSE06 is HSE06's energy and levels on r²SCAN+rVV10's orbitals, without self-consistency. It hasn't been checked against measurements. A search with twice the effort, from another seed, found a lower form, by over 0.02 J/m², in 3 of 34 films with an ending or moved ions that keep their phase. The largest gain was 0.09 J/m², or 8% of their mean surface energy. The records give the forms so found, but a film with no such start may have missed as much."], "members": [{"member": "n = 1", "r²SCAN+rVV10": -0.03}, {"member": "n = 3", "note": "It lies on another cut of the crystal than the one that breaks the fewest bonds, on which it ended higher or left its phase. Like films may lie on either cut, and a difference between them can be mainly due to that. The bare film that its change counts from lies on another cut of the crystal, so that change includes rearranging the film from one cut to the other.", "r²SCAN+rVV10": 1.33}]}]}